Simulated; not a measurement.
{"formula": "Sr2PdAuAs2", "space_group": "P-6m2", "property": "plasma frequency and Fermi velocity", "method": {"name": "r²SCAN", "program": "The DFT code and BoltzTraP2 26.3.1", "known_error": "In our tests on 28 metals, its plasma frequencies missed the measured ones by 13% in the median and were mostly too high, most of all in the magnets Fe and FeSn, at 1.7 and 2.6 times the measured."}, "notes": ["BoltzTraP2 interpolated the bands from 288 irreducible k-points. The sums over the Fermi surface are at 300 K, without spin–orbit coupling. The plasma frequency is Drude's, unscreened. All electrons are taken to have one mean free path λ, which isn't calculated. Correlations that make electrons heavier are left out."], "values": {"plasma_frequency_eV": 3.56, "rms_fermi_velocity_1e5_m_per_s": 7.78, "resistivity_times_mean_free_path_1e-16_ohm_m2": 30.4, "lowest_plasma_frequency_eV": 0.22, "highest_plasma_frequency_eV": 4.36, "resistivity_times_mean_free_path_along_best_axis_1e-16_ohm_m2": 20.3, "resistivity_times_mean_free_path_along_worst_axis_1e-16_ohm_m2": null}, "structure": {"cell": {"a": 4.375, "c": 8.783}, "sites": [["Sr", "2g", 0, 0, 0.2415], ["Pd", "1c", "1/3", "2/3", 0], ["Au", "1f", "2/3", "1/3", 0.5], ["As", "1d", "1/3", "2/3", 0.5], ["As", "1e", "2/3", "1/3", 0]], "relaxed_in": "r²SCAN", "starting_structure": "a calculated one from the Open Quantum Materials Database"}, "ground_state": {"method": "r²SCAN", "program": "dft", "energy_above_hull_meV_per_atom": 0, "magnetic_order": "none"}, "notes_on_the_results": {"notes": ["The plasma frequency is 4.36 eV in the ab plane and 0.22 along c, with a root mean square of 3.56. On their own k-mesh, these sums have 0.19 states per eV and atom at the Fermi level.", "The resistivity times λ is 20.3 × 10⁻¹⁶ Ω m² in the ab plane and 7100 along c, with a harmonic mean of 30.4. A product of over 999 isn't given as a value, since it is only rough, and the k-mesh's noise can make it far too low."]}, "run_times": {"this_property": ["r²SCAN single point with band energies, 2 runs (6 atoms, 405 k-points): 19 s (bands at 64 k-points) and 28 s (bands at 135 k-points) on 4 vCPUs (AMD EPYC).", "r²SCAN single point with band energies, 3 runs (6 atoms, 405 k-points): from 11 s (bands at 288 k-points) to 13 s (bands at 320 k-points) on 16 vCPUs (AMD EPYC), summing to 36 s.", "BoltzTraP2, band interpolation and Boltzmann transport, 3 runs (6 atoms, 4 bands): from 5 s (288 irreducible k-points) to 6 s (135 irreducible k-points) on 4 vCPUs (AMD EPYC), summing to 17 s.", "Together these used 14 vCPU-minutes."]}}